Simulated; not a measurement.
{"material": "amorphous SiO₂/largely crystalline HfO₂ with an oxide layer of 75% Ga and 25% Nb", "family": "dipole layers between amorphous silica and largely crystalline hafnia", "design": {"dopant": "Nb", "codopant": "Ga", "share": 75}, "added_cations_1e14_per_cm2": {"Ga": 5.44, "Nb": 1.81}, "method": "Learned potentials made this structure. NEP89 quenched the two films, and PET-MAD relaxed them, and then, with every mass set to 25 u, melted the middle of the stack at 5000 K, held it at 3200 K for 4.5 ps, cooled it to 1400 K in 9 ps and then to 100 K, and relaxed it. r²SCAN at 500 eV (PAW, Γ point, dipole correction) then relaxed it for up to 12 steps, towards 0.12 eV/Å. Atoms tagged 0 stayed where the potentials put them, and those tagged 2 moved as one body. The undoped stacks' and crystalline oxides' values were calculated beforehand in the DFT code, with the same PAW files. A threshold shift is the vacuum step of a blank, which is the same stack with a layer of HfO₂, less this stack's.", "check_against_measurements": "This method missed its check: for six elements, differences between mean shifts were 0.32 V off, where 0.25 was allowed and predicting no change gives 0.44. That supports a large change's direction, and not its size. The other quantities are unchecked. No measured shift was compared for Ga. No measured shift was compared for Nb.", "limits": "There is no silicon channel, gate metal or fixed charge, and the layer was put at the interface by hand. The potentials have no explicit long-range electrostatics. PET-MAD's energies favour large dipoles more than r²SCAN's do, so it probably exaggerates differences between layers. The slab's free faces can set its gap. The melt's height is fixed by an assumed volume for each oxide, which the added thickness mostly repeats.", "note": "This is one small glass. Its step scatters from glass to glass by 0.6 to 1.2 V, depending on the layer, so only the mean of many is a prediction. A state's shares are as the DFT code divides it among the atoms, and another division would give other shares.", "zero_of_the_shifts": "The blank only adds HfO₂ to HfO₂, which should shift nothing, yet its vacuum step lies 0.26 ± 0.05 V from that of the stack with no layer, for an unknown cause. So the zero of these shifts is unsure by about that much, and those from the blank were mostly more negative than the measured ones.", "threshold_shift_of_all_cells_V": {"mean": 0.107, "standard_error": 0.062, "cells": 126, "mean_from_the_stack_with_no_layer": 0.369}, "r2SCAN": {"vacuum_step_hafnia_less_silica_eV": -2.26, "slab_gap_eV": 3.202, "highest_filled_state_shares": {"O": 0.96, "Si": 0.03, "Hf": 0.0, "Nb": 0.0, "Ga": 0.0}, "lowest_empty_state_shares": {"O": 0.33, "Si": 0.0, "Hf": 0.07, "Nb": 0.6, "Ga": 0.01}, "threshold_shift_V": 0.438, "largest_force_left_eV_per_angstrom": 0.081, "dopants": {"Ga": {"effective_coordination_number": 4.04, "oxygen_bond_angstrom": 1.863, "share_of_its_oxygens_on_Si": 0.39, "share_of_its_oxygens_on_Hf": 0.65}, "Nb": {"effective_coordination_number": 4.88, "oxygen_bond_angstrom": 1.956, "share_of_its_oxygens_on_Si": 0.0, "share_of_its_oxygens_on_Hf": 0.9}}, "Si_O_Si_bridges": 40, "oxygens_on_one_Si": 17, "O_O_bonds": 0}, "structure_from_the_learned_potentials": {"cell_angstrom": [10.5, 10.5, 29.0], "elements": "O O Si O O O O O O Si Si Si Si O O Si O Si O O O Si Si O O Si O O Si O O O O Si O Si Si O O Si O O O O O O O O Si O O O Si O O O O Si Si Si Si O Si Si O O O O O Si O O Hf O O Hf O Hf Hf O O O Hf Hf O O Hf O Hf O Hf O O O Hf O Hf O O O O O Hf O O O O O O O O O O O O O O O O Hf O O Hf Hf O O O Hf O O Hf Hf O O O Hf O O Hf Hf O Hf Hf Hf Nb O O O O O O O Ga Ga O Ga O Nb O O O O Ga Ga O Ga", "tags": "1100100101001000111011101110101010011110011010010110010101100001001110102121212121212111222222121111122122221112111121111112112222112222122121221111111111111111111111", "positions_angstrom": [[3.787, 4.156, 10.37], [4.604, 8.482, 10.009], [0.344, 5.976, 6.294], [9.718, 9.804, 5.482], [4.953, 1.721, 10.106], [4.152, 6.838, 7.981], [7.251, 0.693, 5.367], [1.346, 4.482, 12.045], [0.529, 8.757, 7.601], [8.313, 9.837, 10.665], [0.458, 9.596, 8.973], [3.5, 6.407, 6.554], [7.874, 4.812, 10.846], [6.832, 5.11, 6.844], [0.654, 3.058, 8.025], [5.507, 4.121, 6.712], [7.167, 0.055, 9.778], [7.356, 7.532, 12.164], [7.844, 5.387, 9.301], [6.113, 8.684, 7.986], [2.852, 2.218, 8.824], [4.212, 2.972, 9.35], [0.155, 3.45, 11.666], [4.323, 5.068, 6.097], [8.686, 0.043, 12.065], [2.088, 9.511, 11.414], [3.193, 8.52, 12.11], [5.189, 3.599, 8.22], [1.267, 2.04, 9.077], [5.562, 2.706, 5.84], [7.815, 6.034, 11.921], [8.28, 10.356, 7.57], [10.266, 2.746, 13.095], [6.818, 10.139, 8.253], [4.544, 0.043, 5.45], [4.309, 1.044, 11.418], [0.402, 2.42, 14.552], [10.07, 3.261, 15.749], [9.613, 9.451, 9.81], [5.759, 1.071, 6.004], [3.595, 9.379, 7.601], [6.634, 3.883, 11.307], [6.428, 2.757, 14.13], [9.48, 6.137, 7.223], [4.152, 2.324, 12.436], [8.721, 3.647, 7.574], [3.735, 7.748, 5.592], [1.647, 9.027, 9.93], [0.486, 8.895, 5.967], [0.774, 2.384, 10.591], [7.651, 8.376, 10.859], [1.92, 6.02, 6.771], [4.563, 8.34, 8.405], [0.55, 8.291, 14.589], [1.916, 9.595, 5.522], [9.322, 4.094, 11.041], [0.292, 7.362, 5.397], [4.733, 8.707, 11.61], [5.685, 2.129, 15.391], [8.717, 0.44, 6.098], [3.476, 9.358, 5.972], [0.119, 4.393, 5.815], [10.071, 3.192, 6.809], [9.702, 3.044, 17.51], [9.642, 1.796, 6.097], [0.574, 0.648, 8.597], [0.82, 9.648, 12.354], [5.181, 10.259, 11.915], [4.69, 0.87, 15.143], [8.234, 5.179, 7.711], [5.736, 7.698, 12.397], [5.866, 0.78, 7.6], [6.616, 5.791, 22.107], [5.064, 1.372, 18.404], [4.867, 6.904, 21.816], [8.148, 7.626, 15.318], [6.614, 4.418, 23.579], [4.813, 6.879, 19.572], [1.368, 3.127, 23.207], [3.394, 8.419, 19.454], [3.118, 4.418, 23.578], [4.819, 9.481, 17.393], [8.367, 8.377, 23.203], [4.506, 3.258, 18.168], [1.37, 9.632, 21.62], [8.747, 2.856, 19.007], [8.054, 4.802, 19.339], [2.956, 4.552, 17.427], [3.116, 5.791, 22.104], [3.116, 9.668, 23.579], [10.117, 0.544, 22.103], [10.117, 4.42, 23.58], [3.117, 1.977, 23.633], [6.617, 7.227, 23.632], [1.708, 1.662, 19.047], [1.368, 4.382, 21.623], [8.066, 8.783, 19.669], [9.833, 7.177, 16.598], [6.411, 3.612, 18.636], [2.958, 3.157, 19.549], [2.503, 1.213, 17.35], [8.365, 4.382, 21.624], [8.367, 3.127, 23.206], [10.101, 8.241, 19.802], [10.117, 1.979, 23.631], [3.116, 7.227, 23.629], [4.867, 1.656, 21.816], [10.117, 7.23, 23.631], [1.101, 5.639, 15.518], [4.675, 3.31, 16.088], [8.266, 8.178, 13.384], [8.365, 9.632, 21.619], [3.254, 6.67, 15.545], [0.303, 0.368, 19.697], [6.726, 0.35, 19.986], [8.242, 9.939, 18.118], [8.366, 6.906, 21.815], [1.39, 6.776, 18.177], [6.424, 5.737, 20.077], [2.998, 4.541, 15.346], [3.211, 5.775, 20.034], [4.08, 4.62, 13.478], [9.831, 9.894, 13.563], [6.616, 0.541, 22.106], [10.17, 5.418, 19.809], [6.831, 1.757, 16.47], [10.116, 9.67, 23.572], [1.368, 8.377, 23.203], [4.866, 9.629, 21.622], [1.368, 1.659, 21.816], [7.334, 1.518, 18.336], [1.705, 4.897, 19.094], [4.868, 4.38, 21.621], [6.618, 1.977, 23.632], [6.617, 9.668, 23.578], [4.867, 8.375, 23.205], [9.382, 1.459, 17.264], [8.366, 1.658, 21.815], [3.116, 0.541, 22.107], [1.385, 9.086, 19.497], [1.366, 6.907, 21.814], [4.823, 10.068, 19.407], [10.116, 5.792, 22.107], [4.868, 3.126, 23.205], [4.596, 7.832, 16.323], [4.997, 6.58, 17.62], [1.903, 3.018, 14.726], [6.148, 7.831, 15.366], [0.768, 9.263, 17.439], [9.078, 4.619, 17.423], [8.429, 5.785, 14.784], [2.986, 0.326, 19.979], [3.596, 0.172, 16.368], [10.01, 6.86, 18.471], [6.092, 8.419, 19.636], [5.616, 3.563, 12.764], [2.92, 8.984, 15.911], [1.353, 7.625, 16.009], [8.897, 9.539, 15.438], [0.193, 0.833, 14.738], [0.664, 3.249, 18.242], [8.164, 6.894, 18.723], [3.067, 3.996, 12.009], [9.81, 5.167, 15.706], [2.808, 0.461, 11.197], [9.727, 10.202, 16.922]]}, "structure_after_r2SCAN": {"cell_angstrom": [10.5, 10.5, 29.0], "elements": "O O Si O O O O O O Si Si Si Si O O Si O Si O O O Si Si O O Si O O Si O O O O Si O Si Si O O Si O O O O O O O O Si O O O Si O O O O Si Si Si Si O Si Si O O O O O Si O O Hf O O Hf O Hf Hf O O O Hf Hf O O Hf O Hf O Hf O O O Hf O Hf O O O O O Hf O O O O O O O O O O O O O O O O Hf O O Hf Hf O O O Hf O O Hf Hf O O O Hf O O Hf Hf O Hf Hf Hf Nb O O O O O O O Ga Ga O Ga O Nb O O O O Ga Ga O Ga", "tags": "1100100101001000111011101110101010011110011010010110010101100001001110102121212121212111222222121111122122221112111121111112112222112222122121221111111111111111111111", "positions_angstrom": [[3.779, 4.084, 10.369], [4.578, 8.478, 10.001], [0.344, 5.976, 6.294], [9.718, 9.804, 5.482], [4.92, 1.646, 10.079], [4.152, 6.838, 7.981], [7.251, 0.693, 5.367], [1.345, 4.395, 12.141], [0.529, 8.757, 7.601], [8.292, 9.761, 10.652], [0.458, 9.596, 8.973], [3.5, 6.407, 6.554], [7.87, 4.694, 10.824], [6.832, 5.11, 6.844], [0.654, 3.058, 8.025], [5.507, 4.121, 6.712], [7.149, 0.011, 9.792], [7.318, 7.423, 12.079], [7.846, 5.324, 9.306], [6.113, 8.684, 7.986], [2.868, 2.183, 8.763], [4.217, 2.925, 9.328], [0.171, 3.377, 11.672], [4.323, 5.068, 6.097], [8.629, -0.095, 12.092], [2.065, 9.425, 11.408], [3.177, 8.444, 12.106], [5.189, 3.599, 8.22], [1.288, 2.031, 9.048], [5.562, 2.706, 5.84], [7.738, 5.915, 11.882], [8.28, 10.356, 7.57], [10.253, 2.578, 13.042], [6.818, 10.139, 8.253], [4.544, 0.043, 5.45], [4.278, 0.962, 11.388], [0.369, 2.188, 14.487], [10.014, 2.994, 15.686], [9.612, 9.451, 9.809], [5.759, 1.071, 6.004], [3.595, 9.379, 7.601], [6.654, 3.726, 11.289], [6.364, 2.51, 14.085], [9.48, 6.137, 7.223], [4.12, 2.228, 12.41], [8.721, 3.647, 7.574], [3.735, 7.748, 5.592], [1.635, 8.981, 9.913], [0.486, 8.895, 5.967], [0.847, 2.377, 10.576], [7.666, 8.273, 10.794], [1.92, 6.02, 6.771], [4.563, 8.34, 8.405], [0.481, 7.995, 14.516], [1.916, 9.595, 5.522], [9.342, 4.032, 11.048], [0.292, 7.362, 5.397], [4.707, 8.656, 11.597], [5.597, 1.847, 15.314], [8.717, 0.44, 6.098], [3.476, 9.358, 5.972], [0.119, 4.393, 5.815], [10.071, 3.192, 6.809], [9.603, 2.751, 17.425], [9.642, 1.796, 6.097], [0.574, 0.648, 8.597], [0.791, 9.514, 12.347], [5.163, 10.198, 11.913], [4.603, 0.59, 15.049], [8.234, 5.179, 7.711], [5.715, 7.624, 12.337], [5.866, 0.78, 7.6], [6.506, 5.451, 22.024], [4.969, 1.062, 18.34], [4.757, 6.565, 21.733], [8.098, 7.374, 15.223], [6.505, 4.078, 23.496], [4.707, 6.566, 19.478], [1.258, 2.788, 23.124], [3.3, 8.105, 19.359], [3.008, 4.079, 23.495], [4.74, 9.193, 17.308], [8.257, 8.038, 23.12], [4.398, 2.949, 18.102], [1.26, 9.293, 21.537], [8.637, 2.56, 18.912], [7.931, 4.494, 19.237], [2.883, 4.279, 17.368], [3.006, 5.451, 22.021], [3.006, 9.328, 23.496], [10.007, 0.205, 22.02], [10.007, 4.081, 23.496], [3.007, 1.638, 23.55], [6.507, 6.888, 23.549], [1.594, 1.339, 18.965], [1.258, 4.042, 21.54], [7.958, 8.46, 19.587], [9.758, 6.898, 16.536], [6.304, 3.302, 18.556], [2.836, 2.836, 19.468], [2.421, 0.924, 17.279], [8.255, 4.043, 21.541], [8.257, 2.787, 23.123], [9.99, 7.914, 19.736], [10.007, 1.64, 23.548], [3.006, 6.887, 23.546], [4.757, 1.316, 21.733], [10.007, 6.891, 23.548], [1.033, 5.354, 15.481], [4.591, 3.012, 16.034], [8.238, 7.996, 13.324], [8.255, 9.292, 21.536], [3.176, 6.409, 15.46], [0.18, 0.045, 19.627], [6.624, 0.032, 19.91], [8.152, 9.634, 18.056], [8.256, 6.567, 21.732], [1.292, 6.491, 18.132], [6.317, 5.428, 19.998], [2.953, 4.289, 15.283], [3.111, 5.455, 19.959], [4.094, 4.47, 13.493], [9.78, 9.681, 13.532], [6.506, 0.202, 22.023], [10.063, 5.104, 19.73], [6.732, 1.45, 16.397], [10.006, 9.331, 23.489], [1.258, 8.038, 23.12], [4.756, 9.289, 21.539], [1.258, 1.319, 21.733], [7.23, 1.204, 18.254], [1.611, 4.581, 19.006], [4.758, 4.04, 21.538], [6.508, 1.638, 23.549], [6.508, 9.329, 23.495], [4.757, 8.035, 23.122], [9.286, 1.167, 17.177], [8.257, 1.319, 21.732], [3.006, 0.202, 22.024], [1.282, 8.743, 19.426], [1.256, 6.568, 21.731], [4.717, 9.757, 19.319], [10.006, 5.453, 22.024], [4.758, 2.787, 23.122], [4.533, 7.551, 16.227], [4.911, 6.298, 17.529], [1.875, 2.755, 14.679], [6.1, 7.538, 15.291], [0.701, 8.978, 17.391], [8.967, 4.322, 17.333], [8.38, 5.538, 14.692], [2.872, 0.005, 19.896], [3.508, -0.106, 16.277], [9.906, 6.54, 18.4], [5.988, 8.106, 19.563], [5.62, 3.404, 12.736], [2.839, 8.7, 15.851], [1.282, 7.342, 15.942], [8.854, 9.275, 15.406], [0.152, 0.609, 14.682], [0.558, 2.944, 18.173], [8.055, 6.585, 18.628], [3.063, 3.9, 12.001], [9.734, 4.896, 15.637], [2.775, 0.381, 11.205], [9.659, 9.911, 16.896]]}, "run_times": ["melt and quench of 2 cells with the learned potential PET-MAD, 64 runs (166 atoms): 2,062 to 4,913 s each on 4 vCPUs (AMD EPYC, Intel Xeon).", "r²SCAN relaxation, 128 runs (166 atoms): 105 to 1,262 s each on 16 vCPUs (AMD EPYC, Intel Xeon).", "HSE06 single point, 4 runs (166 atoms): 441 to 734 s each on 16 vCPUs (AMD EPYC)."]}